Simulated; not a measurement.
{"material": "amorphous Al₅₇Zn₃₇Si₆ oxide", "family": "silicate glasses and oxynitrides", "design": {"base": "Al", "second": "Si", "second_percent": 6, "third": "Zn", "third_percent": 37, "fourth": null, "fourth_percent": 0, "nitrogen": 0}, "nominal_atomic_percent": {"Al": 24.31, "O": 57.36, "Si": 2.56, "Zn": 15.78}, "method": "One cell of this glass, which learned potentials quenched from the melt and DFT then relaxed. One cell's values scatter about the glass's. Springs kept the hot anions from pairing. So fast a quench leaves more disorder than a real glass has, and the composition may really crystallise or unmix. VASP then calculated the cells in r²SCAN+rVV10 at one k-point, without spin. A cell counts as relaxed if no force is over 0.15 eV/Å. A learned potential proposes how the ions follow a strain or a field, and directions in which it slides are pinned. That can leave one cell's modulus a fifth too high. The moduli are Voigt's averages, an upper bound. Neighbours are counted within 1.32 times the cation's usual distance to its three nearest anions, and their means are over the cations. The mean bond length averages each kind of bond's median. The formation energy is from the elements' crystals and molecules, whose runs had their own cutoff and k-meshes, with no correction. The electrons' responses are plain r²SCAN's. The spectrum is of independent electrons on a finer mesh, with the empty bands raised by HSE06's shift. Tauc's line is fitted where α is 30,000 to 200,000 per cm, and no gap is given where it ends well below the cells' lowest transitions. The index is at 633 nm, from ε∞ in a finite field, with that spectrum's dispersion.", "check_against_measurements": {"summary": "Against measurements on dense films and bulk glasses of oxides and oxynitrides, this method's mean error, and its root-mean-square error in a change, were: density 1% low and 5% (45 cases); Young's modulus 18% low and 21% (29 cases); index 1% high and 3% (34 cases); dielectric constant κ 3% low and 37% (76 cases); Tauc gap 13% low and 23% (31 cases, and 1 with no value). Over amorphous materials of all sorts, they were 1% high and 2% for 50 bond lengths, and 1% high and 13% for 53 coordination numbers. No formation energy or thermal conductivity was compared.", "properties": {"density": {"bar": "met", "least_change_taken_as_resolved": "12%"}, "Young's modulus": {"bar": "missed, with an error in a change of 21% (23% among films), against a bar of 11% and 64% for predicting no change", "least_change_taken_as_resolved": "26%"}, "refractive index": {"bar": "missed, with an error in a change of 4.1% among films, against a bar of 3.5% and 19% for predicting no change", "least_change_taken_as_resolved": "7%"}, "dielectric constant κ": {"bar": "missed, with an error in a change of 37% (45% among films), against a bar of 15% and 90% for predicting no change", "least_change_taken_as_resolved": "45%"}, "Tauc gap": {"bar": "missed, with an error in a change of 23%, against a bar of 9% and 39% for predicting no change", "least_change_taken_as_resolved": "26%"}, "mean bond length": {"bar": "missed, with an error in a change of 2.7% among films, against a bar of 2% and 22% for predicting no change", "least_change_taken_as_resolved": "4%"}, "mean coordination number": {"bar": "missed, with an error in a change of 13% (15% among films), against a bar of 10% and 69% for predicting no change", "least_change_taken_as_resolved": "17%"}}}, "atoms_in_the_cell": {"Al": 24, "O": 57, "Si": 3, "Zn": 15}, "density_g_per_cm3": 3.809, "youngs_modulus_gpa": 121.377, "mean_coordination": 4.262, "mean_bond_length_angstrom": 1.846, "formation_energy_ev_per_atom": -2.694, "bulk_modulus_gpa": 106.441, "shear_modulus_gpa": 46.329, "failures": [], "structure_from_the_learned_potential": {"cubic_cell_side_angstrom": 10.48, "positions_angstrom": {"Al": [[6.291, 4.235, 7.15], [5.207, 1.162, 6.876], [9.197, 4.59, 5.997], [8.013, 1.604, 7.192], [10.377, 5.684, 9.069], [2.706, 5.704, 6.209], [6.75, 0.454, 9.407], [8.066, 3.896, 2.195], [10.397, 10.009, 5.642], [3.57, 5.096, 3.258], [5.099, 7.0, 7.14], [0.427, 1.129, 2.751], [10.285, 2.193, 5.739], [1.348, 8.881, 8.463], [2.993, 9.035, 5.986], [10.383, 6.907, 6.632], [3.995, 8.236, 9.852], [9.188, 8.466, 9.057], [6.187, 6.34, 2.559], [7.462, 6.466, 5.222], [1.723, 6.457, 1.099], [3.446, 0.82, 9.461], [4.982, 0.018, 1.306], [8.331, 8.702, 3.432]], "O": [[6.797, 6.579, 0.92], [9.657, 0.595, 1.685], [6.857, 0.218, 7.194], [3.518, 7.392, 6.479], [5.073, 0.783, 8.786], [4.939, 5.286, 7.042], [3.182, 4.601, 4.902], [4.363, 10.063, 2.891], [7.154, 4.534, 8.693], [4.138, 3.557, 2.57], [0.607, 7.577, 1.859], [7.365, 3.448, 0.604], [0.109, 9.366, 9.61], [5.427, 1.751, 4.883], [6.412, 2.539, 7.039], [6.55, 0.611, 0.77], [7.26, 4.743, 5.684], [2.96, 7.025, 0.026], [10.249, 3.773, 4.811], [6.563, 7.497, 6.319], [7.276, 7.237, 3.663], [9.498, 4.878, 1.975], [3.786, 2.323, 6.862], [1.277, 6.597, 5.492], [7.905, 1.857, 9.055], [4.634, 4.536, 10.137], [4.559, 6.468, 3.028], [7.273, 10.047, 3.69], [9.319, 8.305, 7.267], [8.597, 8.517, 1.696], [0.975, 2.72, 2.092], [2.004, 5.451, 2.52], [1.378, 9.465, 6.719], [9.966, 5.34, 7.415], [5.06, 8.979, 0.499], [0.981, 7.152, 8.21], [8.938, 2.983, 6.672], [5.163, 7.417, 8.822], [4.399, 10.084, 6.103], [2.916, 9.523, 9.122], [8.105, 2.504, 3.219], [3.737, 1.085, 0.696], [0.168, 0.93, 4.484], [1.243, 2.357, 6.653], [9.532, 3.957, 9.644], [2.406, 9.078, 4.312], [9.229, 6.856, 9.793], [2.712, 1.365, 3.787], [1.127, 5.253, 10.35], [2.402, 4.548, 7.651], [6.64, 4.655, 2.87], [2.407, 2.166, 9.044], [9.174, 6.323, 5.353], [7.659, 9.336, 9.362], [1.614, 10.319, 2.179], [9.409, 0.611, 6.59], [9.818, 8.802, 4.44]], "Si": [[8.003, 3.435, 9.574], [2.791, 10.299, 3.301], [2.42, 2.852, 7.566]], "Zn": [[0.928, 7.631, 3.834], [3.662, 2.654, 4.889], [5.983, 5.848, 9.791], [7.552, 9.02, 6.93], [0.203, 3.641, 0.64], [5.404, 3.741, 1.169], [3.005, 5.162, 9.456], [2.872, 2.301, 1.926], [5.584, 10.334, 4.478], [10.468, 9.387, 1.116], [6.685, 3.072, 4.403], [0.564, 4.454, 3.313], [6.974, 8.499, 0.539], [7.868, 0.835, 2.264], [9.115, 6.661, 1.266]]}}, "structure_relaxed_by_dft": {"cubic_cell_side_angstrom": 10.459, "positions_angstrom": {"Al": [[6.263, 4.238, 7.154], [5.169, 1.161, 6.877], [9.172, 4.581, 5.971], [7.967, 1.6, 7.174], [10.367, 5.66, 9.039], [2.705, 5.696, 6.203], [6.723, 0.446, 9.36], [8.068, 3.892, 2.212], [10.373, 9.984, 5.624], [3.578, 5.09, 3.253], [5.086, 7.009, 7.128], [0.427, 1.123, 2.736], [10.232, 2.177, 5.713], [1.343, 8.857, 8.438], [2.984, 9.02, 5.97], [10.361, 6.885, 6.608], [3.99, 8.228, 9.837], [9.159, 8.44, 9.035], [6.184, 6.332, 2.557], [7.442, 6.459, 5.202], [1.734, 6.431, 1.09], [3.411, 0.832, 9.457], [4.979, 0.033, 1.307], [8.327, 8.687, 3.416]], "O": [[6.792, 6.561, 0.921], [9.639, 0.601, 1.664], [6.817, 0.216, 7.222], [3.502, 7.385, 6.472], [5.033, 0.788, 8.779], [4.911, 5.293, 7.054], [3.199, 4.598, 4.897], [4.368, 10.054, 2.891], [7.148, 4.534, 8.682], [4.163, 3.55, 2.574], [0.623, 7.555, 1.849], [7.372, 3.449, 0.619], [0.105, 9.34, 9.58], [5.437, 1.745, 4.893], [6.358, 2.542, 7.056], [6.538, 0.624, 0.754], [7.226, 4.746, 5.685], [2.975, 6.996, 0.021], [10.248, 3.765, 4.806], [6.546, 7.492, 6.295], [7.267, 7.237, 3.647], [9.5, 4.866, 1.972], [3.722, 2.291, 6.843], [1.277, 6.578, 5.473], [7.884, 1.857, 9.034], [4.642, 4.493, 10.1], [4.555, 6.47, 3.015], [7.267, 10.029, 3.674], [9.301, 8.276, 7.247], [8.593, 8.5, 1.683], [0.977, 2.708, 2.084], [2.02, 5.417, 2.5], [1.369, 9.45, 6.7], [9.928, 5.32, 7.393], [5.049, 8.965, 0.513], [0.986, 7.125, 8.183], [8.867, 2.968, 6.607], [5.166, 7.425, 8.807], [4.389, 10.068, 6.097], [2.902, 9.509, 9.11], [8.109, 2.499, 3.235], [3.725, 1.091, 0.707], [0.175, 0.922, 4.469], [1.155, 2.328, 6.713], [9.532, 3.935, 9.61], [2.407, 9.052, 4.299], [9.215, 6.829, 9.762], [2.706, 1.366, 3.788], [1.137, 5.234, 10.317], [2.378, 4.536, 7.627], [6.652, 4.66, 2.897], [2.383, 2.195, 9.063], [9.155, 6.305, 5.324], [7.64, 9.315, 9.34], [1.617, 10.297, 2.167], [9.34, 0.591, 6.545], [9.806, 8.782, 4.422]], "Si": [[7.995, 3.429, 9.559], [2.792, 10.28, 3.295], [2.37, 2.843, 7.564]], "Zn": [[0.931, 7.604, 3.812], [3.679, 2.653, 4.87], [5.971, 5.845, 9.773], [7.546, 9.014, 6.904], [0.235, 3.613, 0.616], [5.419, 3.717, 1.159], [3.015, 5.133, 9.431], [2.873, 2.318, 1.928], [5.588, 10.304, 4.484], [10.459, 9.366, 1.102], [6.693, 3.08, 4.429], [0.575, 4.437, 3.299], [6.962, 8.492, 0.549], [7.849, 0.85, 2.246], [9.094, 6.638, 1.252]]}}, "run_times": ["melt and quench on the learned potential PET-MAD-S 1.6 (with VASP's single points, to correct its pressure), 6 runs (98 to 101 atoms): 2,015 to 3,957 s each on 16 vCPUs (AMD EPYC, Intel Xeon).", "r²SCAN+rVV10 relaxation in VASP, 6 runs (98 to 101 atoms): 427 to 2,318 s each on 16 vCPUs (AMD EPYC, Intel Xeon).", "r²SCAN response to a field in VASP, 4 runs (98 to 101 atoms): 960 to 1,525 s each on 16 vCPUs (AMD EPYC, Intel Xeon).", "r²SCAN+rVV10 force constants in VASP, 4 runs (98 to 101 atoms): 997 to 1,490 s each on 16 vCPUs (AMD EPYC, Intel Xeon).", "r²SCAN+rVV10 elastic constants in VASP, 6 runs (98 to 101 atoms): 1,353 to 2,378 s each on 16 vCPUs (AMD EPYC, Intel Xeon).", "HSE06 levels in VASP, 4 runs (98 to 101 atoms): 117 to 262 s each on 16 vCPUs (AMD EPYC, Intel Xeon).", "r²SCAN optical spectrum in VASP, 4 runs (98 to 101 atoms): 1,222 to 1,368 s each on 16 vCPUs (AMD EPYC)."]}